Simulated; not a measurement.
{"formula": "SnSe", "space_group": "Pnma", "property": "the elastic constants, and the bulk, shear and Young's moduli", "method": {"name": "small strains, starting from the crystal as relaxed in OFR2", "program": "VASP 6.6.1", "run_in": "OFR2", "as_run": ["VASP strained the relaxed crystal, in OFR2."], "in_general": "The cell is strained slightly along each independent direction, its atoms are relaxed, and the elastic constants are read from the stresses, in the ground state's own method and magnetic order. The moduli are Hill's means for a dense polycrystal at 0 K. They say how a perfect crystal gives at first, and nothing of when it yields or breaks. Our DFT code, VASP or ABINIT gives the forces and stresses, and our own scripts fit the constants to them. Outside our DFT code they also relax the atoms, and they correct VASP's stress for its cutoff."}, "notes": ["VASP strained the relaxed crystal, in OFR2."], "caution": "Some of these results are doubtful; see the notes after them.", "values": {"bulk_modulus_in_GPa": null, "shear_modulus_in_GPa": null, "Young's_modulus_in_GPa": null}, "structure": {"cell": {"a": 11.438, "b": 4.112, "c": 4.51}, "sites": [["Sn", "4c", 0.1167, 0.25, 0.1144], ["Se", "4c", 0.3545, 0.25, 0.0192]], "relaxed_in": "OFR2", "starting_structure": "a calculated one from the Materials Project"}, "notes_on_the_results": {"notes": ["Stiffness: no reliable result. Two cells with opposite strains lie on average 0.18 meV per atom lower than they would if their stress were linear in the strain, so the stresses give no reliable elastic constants. That happens where the atoms are about to shift off their places, and any strain of that kind tips them.", "A linear fit to the stresses all the same gives, in GPa, C₁₁ = 59.4, C₁₂ = 12.7, C₁₃ = 19.5, C₂₂ = 75.1, C₂₃ = 29.5, C₃₃ = 35.4, C₄₄ = 34.9, C₅₅ = 20.9, C₆₆ = 18.6 (atoms relaxed under strains of about 1%, x along a and y in the plane of a and b). Hill's mean of those gives a bulk modulus of 31.4 GPa and a shear modulus of 19.7 GPa. These numbers may be far off, and don't count as results."]}, "run_times": {"this_calculation": ["The learned potential PET-OMat, finite-difference Hessian to precondition DFT's relaxation, 7 runs (8 atoms): 8 to 11 s each on 4 vCPUs (Intel Xeon), summing to 69 s.", "VASP, OFR2 relaxation in a fixed cell for the elastic constants, 7 runs (8 atoms, 240 k-points): from 8.2 min (2 steps) to 18 min (4 steps) on 16 vCPUs (AMD EPYC), summing to 79 min.", "Together these used 21 vCPU-hours."]}}